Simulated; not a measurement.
{"formula": "LiTl2AgTe2", "space_group": "Ibam", "property": "band gap", "method": {"name": "HSE06, without phonons or spin–orbit coupling, but for the values that name the coupling", "program": "dft", "known_error": "In our tests on 56 compounds of Tl, Pb or Bi, HSE06 without spin–orbit coupling missed the measured gap by 0.5 eV on average, and was usually too wide."}, "notes": ["HSE06's band edges were sought on its k-mesh, at points where the ground state's bands lie at or near their edges, and where its own levels pointed to a narrower gap. So a place that symmetry doesn't fix is usually taken from those bands, and is only rough.", "The change that spin–orbit coupling makes to the gap is from HSE06 made self-consistent with it.", "In our tests on 16 gaps under 4 eV, HSE06 with the coupling was 0.2 eV narrower than measured on average, and it can be 1 eV narrower in an ionic crystal.", "Coordinates of k are in the reciprocal axes of the conventional cell."], "structure": {"cell": {"a": 6.598, "b": 15.728, "c": 6.585}, "sites": [["Li", "4a", 0, 0, 0.25], ["Tl", "8j", 0.2333, 0.3289, 0], ["Ag", "4b", 0.5, 0, 0.25], ["Te", "8j", 0.2386, 0.1047, 0]], "relaxed_in": "r²SCAN+rVV10", "starting_structure": "a calculated one from the Alexandria database"}, "values": {"band_gap_eV": 1.11, "gap_type": "indirect", "valence_top_at": "near k = (0.38, 0, 0.4)", "conduction_bottom_at": "near k = (0.34, 0, 0.01)", "least_direct_gap_eV": 1.21, "least_direct_gap_at": "near k = (0.34, 0, 0.01)", "band_gap_with_spin_orbit_eV": 0.95, "least_direct_gap_with_spin_orbit_eV": 1.07}, "ground_state": {"method": "r²SCAN+rVV10", "program": "dft", "energy_above_hull_meV_per_atom": 21, "band_gap_eV": 0.92, "band_gap_with_spin_orbit_eV": 0.76, "magnetic_order": "none"}, "run_times": {"this_property": ["HSE06 single point with band energies, 2 runs (12 atoms): 20 s (16 k-points, bands at 3 k-points) and 46 s (48 k-points, bands at 9 k-points) on 16 vCPUs (Intel Xeon).", "HSE06 single point (12 atoms, 48 k-points): 33 s on 16 vCPUs (Intel Xeon).", "HSE06+SOC single point with band energies (12 atoms, 16 k-points, bands at 3 k-points): 77 s on 32 vCPUs (Intel Xeon).", "Together these used 67 vCPU-minutes."]}}